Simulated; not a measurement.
{"formula": "V2OF7", "space_group": "Cm", "property": "phonon spectrum", "method": {"name": "harmonic phonons by finite displacements in r²SCAN+U+rVV10", "program": "Our DFT code for the forces and phonopy 4.13 for the interpolation, with our own scripts for the force constants and sums", "known_error": "In our tests of r²SCAN, 11 of 136 crystals with a measured structure had an imaginary mode, and in 7 crystals whose lowest mode was at 20i to 73i cm⁻¹, VASP's lay within 9 cm⁻¹ of it."}, "notes": ["The force constants are from frozen waves at 6 distinct wavevectors, on a superlattice that is at least 11 Å across.", "The LO–TO splitting is from Born charges and ε∞ found by perturbation theory in our DFT code with PBEsol+U, on the crystal as relaxed in PBEsol+U, with a U of 2.4 eV on V, so the longitudinal modes and the highest frequency are less sure than the rest.", "The optical frequencies at Γ are without the shift of the longitudinal modes.", "The zone's boundary is listed only where a wave doubles the cell.", "The dispersion's lines are in the reciprocal axes of the conventional cell, and run from Γ up to the wave that doubles the primitive cell. A point with * is interpolated, which is least sure for the lowest branches, and can make a real mode imaginary. At ζ = 0 the longitudinal modes have their shift for that direction.", "A negative frequency is an imaginary one.", "Wavevectors q are in the reciprocal axes of the conventional cell.", "The remaining notes are on the crystal's structure and ground state.", "In our tests on five chlorides and bromides, the gap in r²SCAN with a U was up to 1.5 eV too narrow. We have tested no fluoride, whose gap may be several eV too narrow.", "r²SCAN+U+rVV10 can choose the wrong magnetic order, or give one to a crystal that really has none.", "A U can give moments to a compound with one d electron that really has none, as it does the metal SrVO₃, and VO₂, whose ions really pair."], "caution": "Some of these results are doubtful; see the notes after them.", "values": {"has_imaginary_modes": true, "most_imaginary_frequency_cm-1": -22, "most_imaginary_at": "q = (1, 0, 0)", "highest_frequency_cm-1": 1117, "optical_frequencies_at_gamma_cm-1": [44, 93, 115, 121, 125, 141, 147, 158, 165, 186, 198, 211, 248, 266, 322, 323, 334, 390, 429, 485, 502, 703, 708, 766, 767, 794, 1097], "highest_longitudinal_frequency_at_gamma_cm-1": 1117, "frequencies_at_zone_boundary_cm-1": {"q = (1, 0, 0)": [-22, 36, 37, 63, 76, 91, 106, 127, 147, 150, 163, 170, 195, 214, 230, 244, 264, 315, 320, 335, 390, 429, 512, 519, 703, 709, 757, 787, 809, 1107], "q = (1, 0, 1/2)": [-7, 35, 42, 66, 80, 114, 124, 126, 140, 164, 170, 176, 195, 206, 240, 287, 292, 307, 311, 337, 409, 441, 492, 525, 705, 707, 766, 798, 802, 1097], "q = (0, 0, 1/2)": [2, 37, 44, 64, 70, 106, 114, 118, 140, 162, 167, 189, 193, 226, 231, 278, 282, 312, 318, 335, 403, 439, 492, 531, 709, 713, 764, 767, 799, 1116], "q = (1/2, 1/2, 0)": [19, 38, 47, 66, 77, 114, 123, 127, 138, 154, 163, 167, 190, 202, 226, 238, 269, 319, 321, 337, 389, 428, 495, 506, 695, 702, 764, 796, 842, 1102], "q = (1/2, 1/2, 1/2)": [39, 46, 56, 61, 102, 112, 115, 127, 144, 167, 168, 181, 194, 211, 225, 280, 287, 307, 316, 338, 405, 441, 479, 514, 697, 704, 767, 816, 829, 1101]}, "dispersion_cm-1": {"(ζ, 0, 0)": {"ζ = 0": [0, 0, 0, 44, 93, 115, 121, 125, 142, 148, 158, 166, 191, 198, 216, 249, 266, 323, 323, 334, 390, 429, 493, 508, 706, 708, 767, 790, 794, 1112], "ζ = 1/2*": [26, 26, 31, 59, 74, 106, 107, 127, 131, 147, 167, 168, 192, 206, 227, 246, 265, 319, 319, 334, 390, 426, 502, 513, 704, 707, 759, 788, 799, 1109], "ζ = 1": [-22, 36, 37, 63, 76, 91, 106, 127, 147, 150, 163, 170, 195, 214, 230, 244, 264, 315, 320, 335, 390, 429, 512, 519, 703, 709, 757, 787, 809, 1107]}, "(0, ζ, 0)": {"ζ = 0": [0, 0, 0, 44, 96, 115, 122, 125, 141, 147, 161, 165, 186, 199, 211, 248, 273, 322, 323, 334, 390, 429, 485, 502, 703, 708, 766, 784, 868, 1097], "ζ = 1/2*": [-15, 18, 50, 62, 96, 102, 129, 132, 141, 148, 160, 175, 186, 208, 217, 240, 271, 319, 322, 337, 389, 430, 497, 505, 698, 703, 768, 800, 850, 1098], "ζ = 1": [-22, 36, 37, 63, 76, 91, 106, 127, 147, 150, 163, 170, 195, 214, 230, 244, 264, 315, 320, 335, 390, 429, 512, 519, 703, 709, 757, 787, 809, 1107]}, "(0, 0, ζ)": {"ζ = 0": [0, 0, 0, 44, 93, 115, 121, 127, 144, 158, 163, 183, 198, 202, 241, 262, 266, 322, 323, 334, 390, 476, 486, 554, 707, 714, 767, 768, 794, 1116], "ζ = 1/6*": [-17, 9, 30, 40, 86, 115, 118, 125, 142, 163, 163, 182, 196, 211, 241, 265, 269, 320, 320, 334, 392, 467, 490, 549, 708, 713, 766, 768, 795, 1116], "ζ = 1/4*": [-5, 12, 37, 42, 78, 112, 115, 129, 139, 163, 166, 183, 194, 216, 240, 270, 272, 317, 319, 335, 395, 458, 491, 543, 708, 713, 765, 768, 797, 1116], "ζ = 1/2": [2, 37, 44, 64, 70, 106, 114, 118, 140, 162, 167, 189, 193, 226, 231, 278, 282, 312, 318, 335, 403, 439, 492, 531, 709, 713, 764, 767, 799, 1116]}}, "density_of_states": {"bin_width_cm-1": 100, "percent_of_modes": [17, 26, 13, 12, 7, 3, 2, 11, 4, 0, 1, 3], "percent_imaginary": 0.5}, "mean_frequency_cm-1": null, "zero_point_energy_meV_per_atom": null, "vibrational_entropy_J_per_K_mol_atoms": null, "isochoric_heat_capacity_J_per_K_mol_atoms": null}, "structure": {"cell": {"a": 9.655, "b": 5.97, "c": 6.713, "beta": 133.16}, "sites": [["V", "2a", 0, 0, 0], ["V", "2a", 0.0295, 0, 0.5396], ["O", "2a", 0.2203, 0, 0.8459], ["F", "2a", 0.1388, 0, 0.3848], ["F", "2a", 0.7896, 0, 0.9306], ["F", "2a", 0.8692, 0, 0.6156], ["F", "4b", 0.0725, 0.269, 0.0251], ["F", "4b", 0.4554, 0.2282, 0.4212]], "relaxed_in": "r²SCAN+U+rVV10 (U = 1 eV on V)", "starting_structure": "a calculated one from the Alexandria database"}, "ground_state": {"method": "r²SCAN+U+rVV10", "program": "our DFT code", "energy_above_hull_meV_per_atom": 66, "magnetic_order": "ferromagnetic", "kind_of_order_is_decided_in_this_method": false}, "notes_on_the_results": {"notes": ["There are imaginary modes at 2 of the 6 wavevectors that were calculated. The lowest calculated mode is 22i cm⁻¹ at the zone-boundary point q = (1, 0, 0). It has 99% of its kinetic energy on F. F moves furthest. So the crystal would probably distort at 0 K, unless zero-point motion prevents it. Heat can make such a structure stable, which harmonic phonons can't show.", "The sums over the modes don't count as values, since they need every mode to be real. With every imaginary mode, which is 0.5% of all, taken as a real one of the same size, the sums over the zone give a mean frequency of 337 cm⁻¹, a zero-point energy of 62.7 meV per atom, and at 298 K an entropy of 26.4 and a heat capacity of 19.4 J/(K·mol of atoms). The lowest gap in the spectrum runs from 294 to 307 cm⁻¹.", "The forces are those of its calculated ferromagnetic order at 0 K.", "The remaining notes are on the crystal's structure and ground state.", "Another structure of this formula, one from the Materials Project in space group Pc, lies 47 meV per atom below the crystal.", "The magnetic order is undecided, since the lowest states are too close to rank with confidence.", "The gap depends on the order: in r²SCAN+U+rVV10 and on the same k-points, another state, with opposed spins and no net moment, has a gap that is 0.11 eV wider."]}, "run_times": {"this_property": ["Our DFT code, r²SCAN+U+rVV10 single point, 153 runs (spin-polarised): from 11 s (10 atoms, 192 k-points) to 96 s (20 atoms, 96 k-points) on 16 vCPUs, summing to 99 min.", "Our DFT code, PBEsol+U single point, 4 runs (10 atoms, spin-polarised): from 4 s (3×3×3 k-mesh, light settings) to 6 s (4×4×4 k-mesh) on 4 vCPUs (AMD EPYC), summing to 20 s.", "Our DFT code, PBEsol+U search for the lowest filling of the orbitals, 2 runs (10 atoms, spin-polarised, light settings): 3 s (16 k-points) and 13 s (3×3×3 k-mesh) on 4 vCPUs (AMD EPYC).", "Our DFT code, PBEsol+U relaxation, 2 runs (10 atoms, spin-polarised): 8 s (48 k-points, 2 steps) and 36 s (4×4×4 k-mesh, 16 steps) on 4 vCPUs (AMD EPYC).", "Our DFT code, PBEsol+U relaxation (10 atoms, 192 k-points, spin-polarised, 2 steps): 15 s on 16 vCPUs (Intel Xeon).", "Our DFT code, PBEsol+U single point with band energies (10 atoms, 192 k-points, bands at 119 k-points, spin-polarised): 31 s on 16 vCPUs (Intel Xeon).", "Our DFT code, PBEsol+U single point with band energies (10 atoms, 192 k-points, bands at 24 k-points, spin-polarised): 25 s on 4 vCPUs (Intel Xeon).", "Our DFT code, PBEsol+U DFPT permittivity and Born charges with their ground state (10 atoms, 84 k-points, further k-points of its own for the field's response, spin-polarised): 28 s on 16 vCPUs (Intel Xeon).", "phonopy, phonon spectrum and thermal properties from given force constants (10 atoms): 6 s on 4 vCPUs (Intel Xeon).", "phonopy, phonon density of states from given force constants (10 atoms): 3 s on 4 vCPUs (Intel Xeon).", "phonopy, phonon dispersion from given force constants (10 atoms): 2 s on 4 vCPUs (Intel Xeon).", "Together these used 27 vCPU-hours."]}}